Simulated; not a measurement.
{"formula": "MgAl2TeO6", "space_group": "C2/c", "property": "dielectric response", "method": {"name": "r²SCAN perturbation theory, at 0 K", "program": "dft", "known_error": "In our tests against measurements, in r²SCAN, electronic permittivities of main-group and closed-shell compounds were typically 4% too high (65 crystals), and static ones under 20 were 4% off (85, mostly measured at room temperature)."}, "notes": ["The indices and the reflectance, at normal incidence, hold well below the gap and above the vibrations, and the polarisability is by Clausius and Mossotti's relation. A single permittivity is a mean over directions, and the single index and the reflectance follow from the mean electronic permittivity. The principal indices are listed lowest first, and the birefringence is their spread.", "Tensors have x along a and y in the plane of a and b, and a Born tensor is that of the atom at its site's listed position, with a row for each direction of the field. An element's sites are numbered in the structure's order.", "The listed frequencies are harmonic, at Γ and transverse, with each degenerate set given once. Stability away from Γ wasn't calculated.", "The values leave out spin–orbit coupling.", "The remaining notes are on the crystal's structure and ground state.", "The gap in r²SCAN is typically 20 to 30% too narrow, by our tests."], "values": {"static_permittivity": 11.8, "electronic_permittivity": 3.66, "ionic_permittivity": 8.19, "refractive_index": 1.91, "principal_refractive_indices": [1.868, 1.919, 1.949], "birefringence": 0.081, "reflectance_below_the_gap": 0.098, "electronic_polarisability_Å3_per_formula_unit": 12.9, "static_permittivity_tensor": [[10.6, 0, 0.8], [0, 9.55, 0], [0.8, 0, 15.4]], "electronic_permittivity_tensor": [[3.69, 0, -0.03], [0, 3.49, 0], [-0.03, 0, 3.79]], "born_charges_e": [{"site": "Mg", "mean": 2.11, "tensor": [[1.69, 0, -0.14], [0, 2.35, 0], [-0.3, 0, 2.28]]}, {"site": "Al", "mean": 2.85, "tensor": [[3.14, -0.18, 0.15], [-0.35, 2.53, -0.24], [0.13, 0.56, 2.87]]}, {"site": "Te", "mean": 4.66, "tensor": [[4.17, 0, 0.04], [0, 4.24, 0], [0.15, 0, 5.58]]}, {"site": "O1", "mean": -2.02, "tensor": [[-2.37, 0.85, 0.06], [0.55, -2.12, -0.16], [0.12, -0.4, -1.56]]}, {"site": "O2", "mean": -2.05, "tensor": [[-1.53, -0.04, -0.64], [-0.12, -1.67, 0.06], [-0.6, 0.13, -2.93]]}, {"site": "O3", "mean": -2.17, "tensor": [[-2.17, -0.26, 0.48], [-0.18, -2.03, -0.03], [0.42, 0.07, -2.31]]}], "infrared_active_frequencies_cm-1": [142, 164, 206, 234, 243, 266, 277, 280, 311, 320, 332, 373, 392, 401, 415, 446, 492, 508, 540, 549, 637, 662, 678, 761, 784, 875, 878], "permittivity_that_each_adds": [1.38, 0.5, 0.81, 0.09, 0.0, 1.52, 0.0, 0.06, 0.0, 0.03, 0.08, 0.54, 0.1, 1.04, 0.49, 0.12, 0.04, 0.24, 0.06, 0.22, 0.13, 0.36, 0.15, 0.04, 0.0, 0.04, 0.17], "other_optical_frequencies_cm-1": [103, 114, 139, 154, 166, 193, 214, 249, 275, 279, 288, 323, 344, 345, 378, 395, 412, 424, 458, 503, 530, 535, 613, 637, 669, 700, 747, 757, 880, 884], "highest_polar_longitudinal_frequency_cm-1": 964}, "structure": {"cell": {"a": 10.083, "b": 8.618, "c": 5.475, "beta": 104.35}, "sites": [["Mg", "4e", 0, 0.0938, 0.25], ["Al", "8f", 0.2089, 0.405, 0.2597], ["Te", "4e", 0, 0.7186, 0.25], ["O", "8f", 0.1047, 0.1087, 0.6469], ["O", "8f", 0.1198, 0.2398, 0.1125], ["O", "8f", 0.1653, 0.4454, 0.54]], "relaxed_in": "r²SCAN", "starting_structure": "a calculated one from the Alexandria database"}, "ground_state": {"method": "r²SCAN", "program": "dft", "energy_above_hull_meV_per_atom": 72, "magnetic_order": "none"}, "notes_on_the_results": {"notes": ["Of the 8.19 that the ions add to the mean permittivity, 1.52 comes from the vibration at 266 cm⁻¹ (kinetic energy 65% O and 20% Te), 1.38 from that at 142 cm⁻¹ (48% O, 23% Te, 19% Al and 10% Mg) and 1.04 from that at 401 cm⁻¹ (77% O). The polar vibrations' mean frequency, weighted by what each adds and taken over inverse squares, is 234 cm⁻¹.", "The lowest optical vibration's kinetic energy is 38% Te, 33% O and 21% Al, and the highest one's 84% O and 15% Al.", "The structure's symmetry forbids piezoelectricity."]}, "run_times": {"this_property": ["r²SCAN DFPT Γ-point phonons, permittivity and Born charges with their ground state (20 atoms, 48 k-points, further k-points of its own for the field's response): 33 s on 16 vCPUs (Intel Xeon)."]}}